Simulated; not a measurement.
{"formula": "AuTeO4", "space_group": "C2/m", "property": "electric field gradients and quadrupole couplings", "method": {"name": "r²SCAN", "program": "dft", "known_error": "These runs use's own PAW data, which differ from the ground state's."}, "notes": ["The gradients are for atoms at rest. Vzz is the tensor's principal value of largest size. A coupling is the size of eQVzz/h, for the isotope's tabulated quadrupole moment Q (Stone, IAEA, INDC(NDS)-0833, 2021). A site's number counts its element's sites in the structure's order.", "Spin–orbit coupling is left out, which can move the gradients at and beside Au and Te. In our tests it moved some heavy elements' by next to nothing, and Bi's in Bi₂Se₃ by over half."], "caution": "Some of these results are doubtful; see the notes after them.", "values": {"sites": {"Au1": {"Vzz_1e21_V_per_m2": -25.5, "asymmetry": 0.95, "Vzz_axis": "along b (towards a neighbouring O)", "isotope": "197Au", "quadrupole_coupling_size_MHz": 337, "highest_NQR_line_MHz": 192}, "Au2": {"Vzz_1e21_V_per_m2": 4.16, "asymmetry": 0.8, "Vzz_axis": "at 72° to its shortest bond (to O)", "isotope": "197Au", "quadrupole_coupling_size_MHz": 55.0, "highest_NQR_line_MHz": 30.2}, "Te": {"Vzz_1e21_V_per_m2": -20.8, "asymmetry": 0.45}, "O1": {"Vzz_1e21_V_per_m2": -15.5, "asymmetry": 0.5, "isotope": "17O", "quadrupole_coupling_size_MHz": 9.58, "highest_NQR_line_MHz": 2.75}, "O2": {"Vzz_1e21_V_per_m2": 15.1, "asymmetry": 0.6, "isotope": "17O", "quadrupole_coupling_size_MHz": 9.36, "highest_NQR_line_MHz": 2.65}, "O3": {"Vzz_1e21_V_per_m2": 15.4, "asymmetry": 0.85, "isotope": "17O", "quadrupole_coupling_size_MHz": 9.56, "highest_NQR_line_MHz": 2.59}}}, "structure": {"cell": {"a": 7.222, "b": 11.765, "c": 4.743, "beta": 130.03}, "sites": [["Au", "2a", 0, 0, 0], ["Au", "2b", 0, 0.5, 0], ["Te", "4f", 0.25, 0.25, 0.5], ["O", "4g", 0, 0.1772, 0], ["O", "4h", 0, 0.3129, 0.5], ["O", "8j", 0.2467, 0.1169, 0.7145]], "relaxed_in": "r²SCAN", "starting_structure": "a guess, made by putting other elements into another crystal's structure, and relaxing or resizing it with learned potentials"}, "ground_state": {"method": "r²SCAN", "program": "dft", "energy_above_hull_meV_per_atom": 61, "magnetic_order": "none"}, "notes_on_the_results": {"notes": ["By Löwdin's projections in the DFT code, Au1's d orbitals hold 9.65 electrons, and dxy + dx²−y² − (dxz + dyz)/2 − dz² is +0.30, with z along the axis of Vzz; Au2's d orbitals hold 8.93 electrons, and dxy + dx²−y² − (dxz + dyz)/2 − dz² is −0.60, with z along the axis of Vzz. These counts move charge from anions to cations, so they compare only between sites with like neighbours, and to about 0.03 electron. A positive imbalance makes Vzz more positive, but uneven p orbitals, which aren't counted, often outweigh it.", "The gradient at Au1 and Au2 is less sure than the known error says. Those of linear gold(I) were 11 to 38% too small, and those of square-planar gold(III) up to 1.9 mm/s off, most of all where the measured one is near zero.", "Where the asymmetry is near 1, Vzz's sign and axis say little.", "The remaining notes are on the crystal's structure and ground state.", "The crystal's relaxation began in space group P2_1/c with 24 atoms in the primitive cell, and ended within 0.03 Å of the higher symmetry of space group C2/m.", "In our tests on compounds of Rh, Ir, Pd, Pt or Au with oxygen or a halogen, so narrow a gap in r²SCAN was typically 45 to 65% narrower than HSE06's, which may itself be too wide."]}, "run_times": {"this_property": ["r²SCAN single point with electric field gradients (12 atoms, 240 k-points): 35 s on 4 vCPUs (Intel Xeon).", "r²SCAN single point (12 atoms, 240 k-points): 28 s on 4 vCPUs (Intel Xeon).", "Together these used 4.2 vCPU-minutes."]}}